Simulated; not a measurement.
{"formula": "Sr2In3Ge", "space_group": "Cm", "property": "relaxed structure and formation energy", "method": {"name": "r²SCAN", "program": "dft", "known_error": "On alloys and other crystals with few anions or none in our tests, it missed measured formation enthalpies by 0.05 eV per atom and volumes by 1.5% on average. Its competing phases and elements may have used any of our builds. Put on one zero, their energies agreed within 0.13 meV per atom in nine of ten, but about one magnetic run in fifty ended in another state."}, "notes": ["A learned potential took the relaxation's first steps, and DFT finished it. No distortion of lower symmetry was looked for, except any that an order of spins or orbitals brings, so the crystal may be unstable against one.", "The hull is built from a list of measured and predicted phases of these elements, in the same method. Most of those were relaxed by a learned potential and then loosely by DFT, which in a few left the potential's cell as it was.", "The states at the Fermi level are averaged over about 0.1 eV.", "A label such as Sr1 counts that element's sites, in the structure's order.", "The formation energy is relative to fcc Sr (ferromagnetic in r²SCAN, unlike the real metal; the moments lower that metal by about 8 meV per Sr atom), tetragonal In and diamond Ge.", "Our list of phases has no other structure of this formula, so none was compared."], "structure": {"cell": {"a": 11.82, "b": 4.748, "c": 7.8, "beta": 128.42}, "sites": [["Sr", "2a", 0, 0, 0], ["Sr", "2a", 0.1263, 0, 0.6335], ["In", "2a", 0.3965, 0, 0.2245], ["In", "2a", 0.4024, 0, 0.6123], ["In", "2a", 0.7255, 0, 0.3856], ["Ge", "2a", 0.7166, 0, 0.0067]], "relaxed_in": "r²SCAN", "before_relaxation": {"source": "a calculated one from the Alexandria database", "space_group": "Cm", "cell": {"a": 11.837, "b": 4.83, "c": 7.842, "beta": 128.69}, "sites": [["Sr", "2a", 0, 0, 0], ["Sr", "2a", 0.1219, 0, 0.6288], ["In", "2a", 0.3944, 0, 0.2208], ["In", "2a", 0.4022, 0, 0.6142], ["In", "2a", 0.723, 0, 0.385], ["Ge", "2a", 0.7157, 0, 0.0046]]}}, "values": {"formation_energy_eV_per_atom": -0.533, "energy_above_hull_meV_per_atom": 76, "cohesive_energy_eV_per_atom": 2.98, "band_gap_eV": 0.0, "states_at_fermi_level_per_eV_per_atom": 0.37, "unenhanced_sommerfeld_coefficient_mJ_per_K2_per_mol_of_atoms": 0.86, "density_g_per_cm3": 5.74, "volume_Å3_per_atom": 28.58, "magnetic_order": "none", "dimensions_of_bonding": 3, "is_polar": true, "nearest_neighbours_Å": {"In–Ge": 2.89, "In–In": 2.92, "Sr–Ge": 3.37, "Sr–In": 3.37}, "neighbours": {"Sr1": "3 Ge (1 at 3.38 and 2 at 3.47 Å), 9 In at 3.43 to 4.15 Å and 4 Sr (1 at 3.96, 1 at 4.18 and 2 at 4.20 Å)", "Sr2": "9 In at 3.37 to 3.85 Å, 2 Ge at 3.37 Å and 4 Sr (1 at 3.96, 1 at 4.18 and 2 at 4.20 Å)", "In1": "2 Ge at 2.92 Å, 2 In at 2.98 and 3.26 Å and 6 Sr at 3.52 to 3.85 Å [2 more In at 3.80 Å]", "In2": "3 In (2 at 2.92 and 1 at 2.98 Å), 1 Ge at 3.01 Å and 5 Sr (1 at 3.37, 2 at 3.43 and 2 at 3.48 Å)", "In3": "1 Ge at 2.89 Å, 3 In (2 at 2.92 and 1 at 3.26 Å) and 6 Sr at 3.44 to 3.85 Å [2 more In at 3.80 Å]", "Ge": "4 In (1 at 2.89, 2 at 2.92 and 1 at 3.01 Å) and 5 Sr (2 at 3.37, 1 at 3.38 and 2 at 3.47 Å)"}, "lowest_mixture_of_other_formulas": [{"formula": "SrIn2", "space_group": "P6_3/mmc", "share_of_atoms": 0.75, "formation_energy_eV_per_atom": -0.621, "structure_is_from": "the Materials Project"}, {"formula": "SrGe2", "space_group": "P-3m1", "share_of_atoms": 0.25, "formation_energy_eV_per_atom": -0.572, "structure_is_from": "the Materials Project"}], "energy_above_that_mixture_meV_per_atom": 76}, "notes_on_the_results": {"notes": ["No moments survive from a start with parallel spins."]}, "run_times": {"relaxation_and_ground_state": ["The learned potential PET-MAD, first guess at the structure, which DFT may not use (6 atoms): 14 s on 4 vCPUs (AMD EPYC).", "r²SCAN single point, 4 runs (6 atoms): from 14 s (200 k-points, light settings) to 31 s (576 k-points) on 4 vCPUs (AMD EPYC), summing to 90 s.", "r²SCAN relaxation (6 atoms, 240 k-points, 7 steps): 15 s on 16 vCPUs (AMD EPYC).", "r²SCAN single point with band energies (6 atoms, 288 k-points, bands at 339 k-points): 22 s on 16 vCPUs (AMD EPYC).", "Together these used 17 vCPU-minutes."]}}